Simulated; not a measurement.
{"formula": "CrBrF6", "space_group": "P2_1", "property": "altermagnetism and spin splitting", "method": {"name": "r²SCAN+rVV10", "program": "dft", "known_error": "Its classing of a given order agreed with a second analysis for all 137 antiferromagnets in our tests, and r²SCAN overstated the largest splitting by 40% in the one metal that we set against photoemission (Yang et al., arXiv:2405.12575)."}, "notes": ["These values belong to the calculated collinear order, which may well not be the real one, and another order would have others.", "The remaining notes are on the crystal's structure and ground state.", "Without a U, the gap in r²SCAN+rVV10 of a compound with moments on an open d shell can be several times too narrow.", "r²SCAN+rVV10 can choose the wrong magnetic order, or give one to a crystal that really has none."], "caution": "Some of these results are doubtful; see the notes after them.", "structure": {"cell": {"a": 4.646, "b": 4.622, "c": 10.786, "beta": 96.26}, "sites": [["Cr", "2a", 0.2325, 0, 0.4365], ["Br", "2a", 0.2382, 0.5394, 0.1845], ["F", "2a", -0.012, 0.2851, 0.6901], ["F", "2a", 0.1203, 0.809, 0.0739], ["F", "2a", 0.0656, 0.7819, 0.5624], ["F", "2a", 0.4249, 0.3572, 0.0735], ["F", "2a", 0.3968, 0.2001, 0.3083], ["F", "2a", 0.4653, 0.2194, 0.5608]], "relaxed_in": "r²SCAN+rVV10", "starting_structure": "a guess, made by putting other elements into another crystal's structure, and relaxing or resizing it with learned potentials"}, "values": {"is_altermagnet": true, "largest_spin_moment_within_a_sphere_μB": 2.36, "wave_type": "d", "mean_splitting_in_the_top_1_eV_of_filled_states_eV": 0.009, "mean_splitting_in_the_bottom_1_eV_of_empty_states_eV": 0.022, "largest_splitting_in_those_filled_states_eV": 0.056, "is_clearly_below_other_sorts_of_order": false, "best_other_order_less_best_altermagnet_meV_per_magnetic_atom": 0.0}, "ground_state": {"method": "r²SCAN+rVV10", "program": "dft", "energy_above_hull_meV_per_atom": 20, "magnetic_order": "antiferromagnetic"}, "notes_on_the_results": {"notes": ["In the calculated order, spins are opposed in all of the Cr–Cr pairs at 3.54 Å and in all at 3.56 Å. The real crystal's pattern can be another.", "It is an altermagnet, of d-wave type. No translation or inversion takes one spin's atoms to the other's, but a twofold screw rotation does. So the two spins' bands are split, with a sign that changes across two surfaces through Γ. Of the orders that were searched, the best that isn't an altermagnet lies within 0.5 meV per Cr of it, which is too close to rank. That compares the best order of each sort on the structure and k-points of the search's rougher runs, and so leaves out what each gains by relaxing. The two oppose about the same shares of the near pairs of spins, so a list of orders by those shares may show them as one. An order that alternates from cell to cell is no altermagnet. For each of the 7 distinct ways to double the cell, the one that is most like this order was also run, with no atom moved from this order's own relaxed structure. The lowest of those, which alternates across the (001) planes, lies within 0.5 meV per Cr of it, which is too close to rank. The energy that is given for the best other order counts the lowest of the doubled cells too.", "The splittings leave out spin–orbit coupling, and are between each band and the same band of the other spin at its k-point. A mean splitting is over a mesh of 1,009 k-points that is skewed to keep off the planes where symmetry allows no splitting. The largest splitting found in the top 1 eV of the filled states is 0.056 eV, between −0.18 and −0.12 eV from the valence top, at a point near k = (0.17, 0.14, 0.24). Bands are paired in order of energy, which understates a splitting where they cross. Here k is in the reciprocal axes of the conventional cell.", "The remaining notes are on the crystal's structure and ground state.", "The crystal's relaxation moved far from the starting structure."]}, "run_times": {"this_property": ["r²SCAN+rVV10 single point with band energies, 2 runs (16 atoms, 168 k-points, bands at 252 k-points, spin-polarised): 57 to 67 s each on 16 vCPUs (Intel Xeon).", "r²SCAN+rVV10 single point, 8 runs (spin-polarised): from 12 s to 45 s (both of those: 32 atoms, 48 k-points) on 16 vCPUs, summing to 3.9 min.", "Together these used 95 vCPU-minutes."]}}